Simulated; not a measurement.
{"formula": "MnGa2Se2S2", "space_group": "C2", "property": "relaxed structure and formation energy", "method": {"name": "r²SCAN", "program": "dft", "known_error": "On compounds other than oxides and halides in our tests, it missed measured formation enthalpies by 0.06 eV per atom and volumes by 1.6% on average. Its competing phases and elements may have used any of our builds. Put on one zero, their energies agreed within 0.13 meV per atom in nine of ten, but about one magnetic run in fifty ended in another state."}, "notes": ["A learned potential took the relaxation's first steps, and DFT finished it. No distortion of lower symmetry was looked for, except any that an order of spins or orbitals brings, so the crystal may be unstable against one.", "The hull is built from a list of measured and predicted phases of these elements, in the same method. Most of those were relaxed by a learned potential and then loosely by DFT, which in a few left the potential's cell as it was.", "In our tests the cohesive energies of 22 transition metals missed by 0.4 eV per atom on average, and a compound carries its elements' errors in proportion.", "A label such as Ga1 counts that element's sites, in the structure's order.", "Our list of phases has no other structure of this formula, so none was compared.", "Its gap is called direct or indirect in the zone of the magnetic cell, which is twice as large as the crystal's primitive cell and folds its bands.", "r²SCAN can choose the wrong magnetic order, or give one to a crystal that really has none."], "caution": "Some of these results are doubtful; see the notes after them.", "structure": {"cell": {"a": 7.829, "b": 10.535, "c": 5.525, "beta": 133.8}, "sites": [["Mn", "2a", 0, 0, 0], ["Ga", "2a", 0, 0.5078, 0], ["Ga", "2b", 0, 0.2632, 0.5], ["Se", "4c", 0.232, 0.6437, 0.4867], ["S", "4c", 0.2311, 0.3793, 0.9875]], "relaxed_in": "r²SCAN", "before_relaxation": {"source": "a calculated one from the Open Quantum Materials Database", "space_group": "C2", "cell": {"a": 7.81, "b": 10.666, "c": 5.545, "beta": 133.95}, "sites": [["Mn", "2a", 0, 0, 0], ["Ga", "2a", 0, 0.5048, 0], ["Ga", "2b", 0, 0.2619, 0.5], ["Se", "4c", 0.2307, 0.6415, 0.4904], ["S", "4c", 0.2369, 0.3779, 0.9917]]}}, "values": {"formation_energy_eV_per_atom": -0.851, "energy_above_hull_meV_per_atom": 4, "cohesive_energy_eV_per_atom": 3.69, "band_gap_eV": 2.37, "gap_is_direct": true, "least_direct_gap_eV": 2.37, "density_g_per_cm3": 4.2, "volume_Å3_per_atom": 23.5, "magnetic_order": "antiferromagnetic", "kind_of_order_is_decided_in_this_method": true, "net_moment_μB_per_formula_unit": 0.0, "dimensions_of_bonding": 3, "is_polar": true, "nearest_neighbours_Å": {"Ga–S": 2.3, "Ga–Se": 2.4, "Mn–S": 2.42}, "neighbours": {"Mn": "2 S at 2.42 Å and 2 Se at 2.55 Å [MnS₂Se₂ tetrahedron, angles 105 to 117°]", "Ga1": "2 S at 2.30 Å and 2 Se at 2.41 Å [GaS₂Se₂ tetrahedron]", "Ga2": "2 S at 2.30 Å and 2 Se at 2.40 Å [GaS₂Se₂ tetrahedron, angles 106 to 117°]", "Se": "2 Ga at 2.40 and 2.41 Å and 1 Mn at 2.55 Å", "S": "2 Ga at 2.30 Å and 1 Mn at 2.42 Å"}, "shortest_distances_of_other_pairs_Å": {"Mn–Ga": 3.77, "Ga–Ga": 3.78}, "lowest_mixture_of_other_formulas": [{"formula": "Ga2Se3", "space_group": "Cc", "share_of_atoms": 0.476, "formation_energy_eV_per_atom": -0.704, "structure_is_from": "the Materials Project"}, {"formula": "MnGa2S4", "space_group": "I-4", "share_of_atoms": 0.333, "formation_energy_eV_per_atom": -0.919, "structure_is_from": "the Materials Project"}, {"formula": "MnS", "space_group": "F-43m", "share_of_atoms": 0.191, "formation_energy_eV_per_atom": -1.12, "structure_is_from": "the Materials Project"}], "energy_above_that_mixture_meV_per_atom": 4}, "notes_on_the_results": {"notes": ["Through its 2 Se and 2 S, Mn shares corners with 8 Ga. Through its 2 Se and 2 S, each Ga shares corners with 4 Mn and 4 Ga (Ga–S/Se–Ga 108 to 111°).", "The formation energy is relative to antiferromagnetic δ-Mn (lower in r²SCAN than its usual form), α-Ga, trigonal Se and orthorhombic S₈.", "The MnS in the mixture lies 45 meV per atom below its usual form, which is in space group Fm-3m (COD 9008675).", "The relaxed crystal is itself among the listed phases, one from OQMD.", "Without a U, the gap in r²SCAN of a compound with moments on an open d shell can be several times too narrow."]}, "run_times": {"relaxation_and_ground_state": ["The learned potential PET-OMat, first guess at the structure, which DFT may not use (7 atoms): 10 s on 4 vCPUs (AMD EPYC).", "r²SCAN single point, 11 runs (spin-polarised): from 12 s (7 atoms, 60 k-points, light settings) to 45 s (7 atoms, 256 k-points) on 4 vCPUs (AMD EPYC), summing to 3.5 min.", "r²SCAN single point (14 atoms, 128 k-points, spin-polarised): 35 s on 16 vCPUs (AMD EPYC).", "r²SCAN relaxation (7 atoms, 60 k-points, spin-polarised, 6 steps): 12 s on 16 vCPUs (AMD EPYC).", "r²SCAN single point with band energies, 2 runs (14 atoms, 128 k-points, spin-polarised): 38 s (bands at 22 k-points) and 60 s (bands at 130 k-points) on 16 vCPUs (AMD EPYC).", "Together these used 54 vCPU-minutes."]}}